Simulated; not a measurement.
{"formula": "CoRh2S4", "space_group": "Fd-3m", "property": "band gap and magnetic moments under pressure", "method": {"name": "r²SCAN, from cells of slightly less and more volume with the shape and atoms relaxed, at 0 K", "program": "dft", "known_error": "In our tests of r²SCAN on nine mostly stiff crystals without moments, the gap's dE/d ln V was on average 1.0 eV from the measured one and its dE/dP 7 meV per GPa, though a soft crystal's error per GPa can be many times that, and those tests say nothing of a magnet's slopes."}, "notes": ["The remaining notes are on the crystal's structure and ground state.", "r²SCAN's large moments can open a gap in a chalcogenide or pnictide of Fe, Co or Ni that is really a metal, as FeSe is, though a real gap may also be over twice as wide.", "r²SCAN can choose the wrong magnetic order, or give one to a crystal that really has none."], "structure": {"origin_choice": 2, "cell": {"a": 9.822}, "sites": [["Co", "8a", 0.125, 0.125, 0.125], ["Rh", "16d", 0.5, 0.5, 0.5], ["S", "32e", 0.2589, 0.2589, 0.2589]], "relaxed_in": "r²SCAN", "starting_structure": "a calculated one from the Materials Project"}, "values": {"gap_slope_with_pressure_meV_per_GPa": -28.3, "gap_slope_with_log_volume_eV": 2.99, "least_direct_gap_slope_with_log_volume_eV": 3.18, "log_moment_slope_with_log_volume": 1.02, "hydrostatic_bulk_modulus_GPa": 106}, "ground_state": {"method": "r²SCAN", "program": "dft", "energy_above_hull_meV_per_atom": 0, "band_gap_eV": 0.47, "magnetic_order": "antiferromagnetic"}, "notes_on_the_results": {"notes": ["With 2% less and more volume (steps of 0.02 in ln V), and the shape and atoms relaxed, in the same magnetic order, the pressure changes by +2.19 and −2.03 GPa, which is a bulk modulus of 106 GPa.", "The r²SCAN gap changes by −61 meV when squeezed and by +58 meV when stretched, so dE/d ln V is 2.99 eV and dE/dP is −28.3 meV per GPa.", "The least direct gap changes by −65 meV when squeezed and by +62 meV when stretched, so its dE/d ln V is 3.18 eV and its dE/dP is −30.1 meV per GPa.", "The integral of the spin density's size, which is 0.36 μB per atom, changes by −2.19% when squeezed and by +1.89% when stretched, so d ln m/d ln V is 1.02."]}, "run_times": {"this_property": ["r²SCAN relaxation in a fixed cell, 3 runs (14 atoms, 6×6×6 k-mesh, spin-polarised): from 17 s (1 step) to 26 s (3 steps) on 16 vCPUs (AMD EPYC), summing to 63 s.", "r²SCAN single point with band energies, 3 runs (14 atoms, 6×6×6 k-mesh, bands at 24 k-points, spin-polarised): 12 to 14 s each on 16 vCPUs (AMD EPYC), summing to 38 s.", "Together these used 27 vCPU-minutes."]}}